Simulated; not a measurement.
{"formula": "Ca2RhN2", "space_group": "C2/m", "property": "relaxed structure and formation energy", "method": {"name": "r²SCAN", "program": "dft", "known_error": "On compounds other than oxides and halides in our tests, it missed measured formation enthalpies by 0.06 eV per atom and volumes by 1.6% on average. Its competing phases and elements may have used any of our builds. Put on one zero, their energies agreed within 0.13 meV per atom in nine of ten, but about one magnetic run in fifty ended in another state."}, "notes": ["A learned potential took the relaxation's first steps, and DFT finished it. No distortion of lower symmetry was looked for, except any that an order of spins or orbitals brings, so the crystal may be unstable against one.", "The hull is built from a list of measured and predicted phases of these elements, in the same method. Most of those were relaxed by a learned potential and then loosely by DFT, which in a few left the potential's cell as it was.", "In our tests the cohesive energies of 22 transition metals missed by 0.4 eV per atom on average, and a compound carries its elements' errors in proportion.", "A label such as Ca1 counts that element's sites, in the structure's order.", "The formation energy is relative to fcc Ca, fcc Rh and N₂ molecules.", "The calculation leaves out spin–orbit coupling, which is strong on Rh, and can change or remove the moments, and with them the order and any gap.", "r²SCAN can give a metal moments that are too large, or that the real one lacks, and can choose the wrong order."], "caution": "Some of these results are doubtful; see the notes after them.", "values": {"formation_energy_eV_per_atom": -0.723, "energy_above_hull_meV_per_atom": 51, "cohesive_energy_eV_per_atom": 4.56, "band_gap_eV": 0.0, "states_at_fermi_level_per_eV_per_atom": 0.17, "unenhanced_sommerfeld_coefficient_mJ_per_K2_per_mol_of_atoms": 0.41, "density_g_per_cm3": 4.45, "volume_Å3_per_atom": 15.76, "magnetic_order": "antiferromagnetic", "kind_of_order_is_decided_in_this_method": true, "net_moment_μB_per_formula_unit": 0.0, "dimensions_of_bonding": 3, "is_polar": false, "nearest_neighbours_Å": {"Rh–N": 1.91, "Ca–N": 2.37}, "neighbours": {"Ca1": "4 N (1 at 2.37, 1 at 2.43 and 2 at 2.48 Å) [CaN₄, with angles of 89, 94, 96 and 168°]", "Ca2": "5 N at 2.42 to 2.61 Å [CaN₅ square pyramid]", "Rh": "3 N (1 at 1.91, 1 at 1.97 and 1 at 2.14 Å) and 1 Rh at 2.51 Å [RhN₃, flat, with angles of 104, 105 and 152°]", "N1": "1 Rh at 1.97 Å and 5 Ca at 2.37 to 2.47 Å", "N2": "2 Rh at 1.91 and 2.14 Å (76° apart) and 4 Ca (1 at 2.42, 2 at 2.48 and 1 at 2.61 Å)"}, "shortest_distances_of_other_pairs_Å": {"Ca–Rh": 3.08, "Ca–Ca": 3.28}, "lowest_mixture_of_other_formulas": [{"formula": "CaRhN", "space_group": "P4_2/mmc", "share_of_atoms": 0.6, "formation_energy_eV_per_atom": -0.718, "structure_is_from": "Alexandria"}, {"formula": "CaN", "space_group": "C2/m", "share_of_atoms": 0.4, "formation_energy_eV_per_atom": -0.856, "structure_is_by_analogy": true}], "energy_above_that_mixture_meV_per_atom": 51}, "structure": {"cell": {"a": 10.948, "b": 4.93, "c": 6.781, "beta": 120.54}, "sites": [["Ca", "4i", 0.0386, 0, 0.2676], ["Ca", "4i", 0.3196, 0, 0.9007], ["Rh", "4i", 0.3667, 0, 0.3884], ["N", "4i", 0.1825, 0, 0.099], ["N", "4i", 0.4778, 0, 0.7146]], "relaxed_in": "r²SCAN", "before_relaxation": {"source": "a calculated one from the Alexandria database", "space_group": "C2/m", "cell": {"a": 10.953, "b": 4.948, "c": 6.783, "beta": 119.39}, "sites": [["Ca", "4i", 0.0324, 0, 0.2639], ["Ca", "4i", 0.32, 0, 0.8969], ["Rh", "4i", 0.3667, 0, 0.3838], ["N", "4i", 0.1814, 0, 0.1009], ["N", "4i", 0.4832, 0, 0.7175]]}}, "notes_on_the_results": {"notes": ["The states at the Fermi level are averaged over about 0.1 eV. Its bands overlap so little that this average may be what gives it most of them, so they and the Sommerfeld coefficient are only rough.", "Through its 4 N, Ca1 shares edges with 5 Ca, and corners with 4 Ca (Ca–N–Ca 90 to 177°) and 6 Rh. Through its 5 N, Ca2 shares edges with 7 Ca and 1 Rh, and corners with 4 Ca (Ca–N–Ca 90 to 179°) and 5 Rh. Through its 3 N, Rh shares edges with 1 Ca and 1 Rh, and corners with 11 Ca.", "Another structure of this formula, one built by analogy with a form of Ca₂CoN₂, in space group I4/mmm, lies 4 meV per atom above the crystal, which counts as a tie, and has nearly the same volume.", "In its magnetic order, a distortion strains the crystal by up to 0.2%, which is averaged out in the structure that is given.", "It has no gap, as the valence and conduction bands overlap, by at least 0.10 eV.", "Its bands, in r²SCAN, touch or overlap only slightly, and that functional can close a real gap."]}, "run_times": {"relaxation_and_ground_state": ["The learned potential PET-MAD, first guess at the structure, which DFT may not use (10 atoms): 8 s on 4 vCPUs (AMD EPYC).", "r²SCAN single point, 2 runs (10 atoms): 8 s (196 k-points, light settings) and 13 s (60 k-points, spin-polarised) on 4 vCPUs (Intel Xeon).", "r²SCAN single point, 20 runs (spin-polarised): from 8 s (10 atoms, 196 k-points, light settings) to 83 s (20 atoms, 288 k-points) on 16 vCPUs (Intel Xeon), summing to 9.6 min.", "r²SCAN relaxation, 4 runs (spin-polarised): from 24 s (10 atoms, 240 k-points, 7 steps) to 71 s (20 atoms, 140 k-points, 8 steps) on 16 vCPUs (Intel Xeon), summing to 3.2 min.", "r²SCAN single point with band energies, 3 runs (20 atoms, 288 k-points, spin-polarised): from 86 s (bands at 45 k-points) to 2.8 min (bands at 399 k-points) on 16 vCPUs (Intel Xeon), summing to 6.2 min.", "Together these used 5.1 vCPU-hours."]}}